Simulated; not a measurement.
{"formula": "C5H10CuO6", "space_group": "P2_1", "property": "relaxed structure and formation energy", "method": {"name": "r²SCAN+rVV10", "program": "dft", "known_error": "On molecular and organic crystals with hydrogen in our tests, none with a Hubbard U, it put 14 formation energies 0.1 eV per atom below their measured enthalpies, and made volumes 5% too small, on average. Its competing phases and elements may have used one too. Put on one zero, their energies agreed within 0.13 meV per atom in nine of ten, but about one magnetic run in fifty ended in another state."}, "notes": ["The hull is built from a list of measured and predicted phases of these elements, in the same method. Most of those were relaxed by a learned potential and then loosely by DFT, which in a few left the potential's cell as it was.", "In our tests the cohesive energies of 22 transition metals missed by 0.4 eV per atom on average, and a compound carries its elements' errors in proportion.", "The formation energy leaves out zero-point energy, which matters with so much hydrogen.", "An organic compound can lie far above the hull and still keep, since its bonds change only over high barriers.", "The groups are judged by their atoms' distances, and leave out bonds to metals.", "A label such as H1 counts that element's sites, in the structure's order.", "The formation energy is relative to fcc Cu, H₂ molecules, graphite and O₂ molecules.", "Our list of phases has no other structure of this formula, so none was compared.", "r²SCAN binds monovalent Cu in oxides too weakly against divalent Cu and the metal, by about 0.1 eV for each Cu atom in our test against measurement. So it makes Cu₂O unstable against CuO and Cu, though the real one is stable.", "Without a U, the gap in r²SCAN+rVV10 of a compound with moments on an open d shell can be several times too narrow.", "r²SCAN+rVV10 can choose the wrong magnetic order, or give one to a crystal that really has none."], "caution": "Some of these results are doubtful; see the notes after them.", "values": {"formation_energy_eV_per_atom": -0.703, "energy_above_hull_meV_per_atom": 119, "cohesive_energy_eV_per_atom": 4.48, "band_gap_eV": 1.77, "gap_is_direct": false, "least_direct_gap_eV": 2.0, "density_g_per_cm3": 2.12, "volume_Å3_per_atom": 8.19, "magnetic_order": "ferromagnetic", "kind_of_order_is_decided_in_this_method": false, "net_moment_μB_per_formula_unit": 1.0, "covalent_groups_of_non_metals_per_formula_unit": {"H2O": 2, "C5H6O4": 1}, "dimensions_of_bonding": 2, "is_polar": true, "nearest_neighbours_Å": {"H–O": 0.96, "H–C": 1.09, "C–O": 1.25, "C–C": 1.52, "Cu–O": 1.93}, "neighbours": {"Cu": "5 O (4 at 1.93 to 1.98 and 1 at 2.27 Å) [CuO₅ square pyramid]", "H1 and H2": "1 O at 0.97 to 0.98 Å, facing 1 O at 1.76 to 1.90 Å (O–H···O 152 to 171°)", "H3": "1 O at 0.97 Å, facing 1 O at 2.03 Å (O–H···O 138°)", "H4": "1 O at 0.96 Å, facing 1 O at 2.35 Å (O–H···O 157°)", "H5, H6, H7, H8, H9 and H10": "1 C at 1.09 Å", "C1 and C5": "2 O at 1.25 to 1.27 Å (122° apart) and 1 C at 1.53 to 1.54 Å", "C2": "4 C (1 at 1.52, 1 at 1.53 and 2 at 1.54 Å)", "C3 and C4": "3 H at 1.09 Å and 1 C at 1.52 to 1.54 Å", "O1, O2, O5 and O6": "1 C at 1.25 to 1.27 Å and 1 Cu at 1.93 to 1.98 Å (C–O–Cu 119 to 124°)", "O3": "2 H at 0.97 Å (102° apart)", "O4": "2 H at 0.96 and 0.98 Å (105° apart) and 1 Cu at 2.27 Å"}, "lowest_mixture_of_other_formulas": [{"formula": "H2O", "space_group": "R-3", "share_of_atoms": 0.682, "formation_energy_eV_per_atom": -1.067, "structure_is_from": "the Materials Project"}, {"formula": "C", "share_of_atoms": 0.204}, {"formula": "CO2", "space_group": "Pa-3", "share_of_atoms": 0.068, "formation_energy_eV_per_atom": -1.384, "structure_is_from": "the Materials Project"}, {"formula": "Cu", "share_of_atoms": 0.045}], "energy_above_that_mixture_meV_per_atom": 119}, "measured": ["Measured at 294 K: a = 7.020 Å, b = 5.664 Å, c = 9.938 Å and β = 106.06° (Guo and Wang, Acta Crystallographica C, 2010; COD 2017897). The relaxed volume is 5.1% smaller. In the measured cell, the relaxed fractional coordinates put the farthest atom 0.42 Å from its measured place.", "Measured: volume 8.63 Å³/atom (294 K, diffraction)."], "structure": {"cell": {"a": 7.053, "b": 5.501, "c": 9.532, "beta": 102.99}, "sites": [["Cu", "2a", 0.2146, -0.0165, 0.3969], ["H", "2a", -0.0247, 0.6783, 0.9037], ["H", "2a", 0.0605, 0.6845, 0.1395], ["H", "2a", 0.2333, 0.162, 0.0828], ["H", "2a", 0.1947, 0.5189, 0.2498], ["H", "2a", 0.2255, 0.2055, 0.793], ["H", "2a", 0.2877, 0.22, 0.6239], ["H", "2a", 0.2642, 0.8301, 0.9391], ["H", "2a", 0.3661, 0.5638, 0.8824], ["H", "2a", 0.4745, 0.1983, 0.7818], ["H", "2a", 0.488, 0.3251, 0.0648], ["C", "2a", 0.1172, 0.7786, 0.6445], ["C", "2a", 0.3201, 0.8591, 0.7268], ["C", "2a", 0.3272, 0.1396, 0.7309], ["C", "2a", 0.3684, 0.7613, 0.8799], ["C", "2a", 0.4667, 0.7715, 0.6403], ["O", "2a", 0.0147, 0.6564, 0.7129], ["O", "2a", 0.0557, 0.8337, 0.5146], ["O", "2a", 0.1057, 0.2082, 0.028], ["O", "2a", 0.1657, 0.6875, 0.2263], ["O", "2a", 0.3825, 0.1619, 0.2916], ["O", "2a", 0.4387, 0.8138, 0.5077]], "relaxed_in": "r²SCAN+rVV10", "before_relaxation": {"source": "a measured one from the Crystallography Open Database", "space_group": "P2_1", "cell": {"a": 7.02, "b": 5.664, "c": 9.938, "beta": 106.06}, "sites": [["Cu", "2a", 0.2135, 0, 0.4036], ["H", "2a", 0.0025, 0.7149, 0.931], ["H", "2a", 0.0847, 0.678, 0.1647], ["H", "2a", 0.184, 0.1185, 0.0798], ["H", "2a", 0.1895, 0.5517, 0.2851], ["H", "2a", 0.265, 0.1878, 0.7974], ["H", "2a", 0.2837, 0.2044, 0.6441], ["H", "2a", 0.2935, 0.7968, 0.9191], ["H", "2a", 0.3886, 0.5819, 0.8622], ["H", "2a", 0.4749, 0.1935, 0.7709], ["H", "2a", 0.4807, 0.3008, 0.0741], ["C", "2a", 0.1294, 0.7836, 0.6429], ["C", "2a", 0.34, 0.8666, 0.7258], ["C", "2a", 0.341, 0.1388, 0.7355], ["C", "2a", 0.39, 0.7505, 0.8721], ["C", "2a", 0.4846, 0.7805, 0.6435], ["O", "2a", 0.0249, 0.6686, 0.7023], ["O", "2a", 0.0589, 0.8461, 0.5151], ["O", "2a", 0.0765, 0.1647, 0.0227], ["O", "2a", 0.1565, 0.6875, 0.2489], ["O", "2a", 0.371, 0.1621, 0.2938], ["O", "2a", 0.453, 0.8428, 0.5165]]}}, "notes_on_the_results": {"notes": ["DFT reaches this structure both by itself and after a learned potential has taken the relaxation's first steps. No distortion of lower symmetry was looked for, except any that an order of spins or orbitals brings, so the crystal may be unstable against one.", "The lowest orders that were compared lie within 1 meV per magnetic atom of each other, so in this method the crystal would order only below about 10 K, if at all, unless other pairs of spins couple more strongly.", "Its volume ends 5% smaller than in the measured structure from which it began. The calculation leaves out thermal and zero-point expansion.", "The strongest bonds, judged by their lengths, form layers and separate H₂O groups, and the shortest contact between those is H–O at 1.76 Å. Between atoms other than H it is O–O at 2.73 Å.", "The relaxed crystal is itself among the listed phases, and the Materials Project or the COD lists a sample in its space group.", "The magnetic order is undecided, since the lowest states are too close to rank with confidence.", "The band gap runs from the top of the valence bands at a point near k = (0, 0.2, 0) in the majority spin to the bottom of the conduction bands at the zone-boundary point k = (0.5, 0, −0.5) in the other. The least direct gap within one spin lies at the zone-boundary point k = (0.5, 0, −0.5). Here k is in the reciprocal axes of the conventional cell."]}, "run_times": {"relaxation_and_ground_state": ["The learned potential PET-MAD, first guess at the structure, which DFT may not use (44 atoms): 22 s on 4 vCPUs (Intel Xeon).", "r²SCAN+rVV10 single point, 17 runs (spin-polarised): from 9 s (44 atoms, 18 k-points, light settings) to 19 s (88 atoms, 12 k-points, light settings) on 16 vCPUs (AMD EPYC), summing to 4.1 min.", "r²SCAN+rVV10 single point (44 atoms, 18 k-points, light settings): 19 s on 4 vCPUs (AMD EPYC).", "r²SCAN+rVV10 relaxation, 4 runs (spin-polarised): from 41 s (44 atoms, 120 k-points, 2 steps) to 62 s (88 atoms, 60 k-points, 2 steps) on 16 vCPUs (AMD EPYC), summing to 3.5 min.", "r²SCAN+rVV10 single point with band energies, 3 runs (44 atoms, 120 k-points, spin-polarised): from 37 s (bands at 10 k-points) to 66 s (bands at 87 k-points) on 16 vCPUs (AMD EPYC), summing to 2.5 min.", "Together these used 2.7 vCPU-hours."]}}